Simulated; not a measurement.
{"formula": "Ca2ScMoO6", "space_group": "C2/m", "property": "magnetic ground state among collinear orders", "method": {"name": "r²SCAN+U (U = 2.7 eV on Mo)", "program": "dft", "known_error": "On oxides and halides with a U in our tests, it told rightly whether a magnet has a net moment or is an antiferromagnet in 158 of 184, missed measured ordered moments by 0.3 μB on average, and gave an order to 10 of 11 that really have none. Its competing phases and elements may have used any of our builds. Put on one zero, their energies agreed within 0.13 meV per atom in nine of ten, but about one magnetic run in fifty ended in another state."}, "notes": ["The moments are spins alone, and a site's is that within a sphere whose radius is about 0.4 of its atom's shortest bond. That holds only a third to three quarters of a 4d or 5d ion's spin.", "The gap in r²SCAN+U may be too narrow, but a U on Mo or W can also open a gap in a crystal that is really a metal.", "A U can give moments to a compound with one d electron that really has none, as it does the metal SrVO₃, and VO₂, whose ions really pair."], "caution": "Some of these results are doubtful; see the notes after them.", "values": {"magnetic_order": "antiferromagnetic", "kind_of_order_is_decided_in_this_method": true, "net_moment_μB_per_formula_unit": 0.0, "site_moments_μB": {"Mo": [0.52, -0.52]}, "list_of_orders": [{"order": "the ground state's order (spins opposed in half of the Mo–Mo pairs at 5.54 Å, all at 5.58 Å and all at 5.62 Å)", "energy_meV_per_magnetic_atom": -12.6}, {"order": "spins opposed in half of the Mo–Mo pairs at 5.54 Å, none at 5.58 Å and all at 5.62 Å", "energy_meV_per_magnetic_atom": -9.3}, {"order": "spins opposed in half of the Mo–Mo pairs at 5.54 Å, all at 5.58 Å and none at 5.62 Å", "energy_meV_per_magnetic_atom": -3.9}, {"order": "parallel spins", "energy_meV_per_magnetic_atom": 0}, {"order": "spins opposed in all of the Mo–Mo pairs at 5.54 Å, none at 5.58 Å and none at 5.62 Å", "energy_meV_per_magnetic_atom": 1.1}]}, "structure": {"cell": {"a": 9.55, "b": 5.625, "c": 5.583, "beta": 125.79}, "sites": [["Ca", "4i", 0.2492, 0, 0.7741], ["Sc", "2a", 0, 0, 0], ["Mo", "2d", 0, 0.5, 0.5], ["O", "4i", 0.2648, 0, 0.3682], ["O", "8j", 0.0588, 0.2539, 0.8043]], "relaxed_in": "r²SCAN+U (U = 2.7 eV on Mo)", "starting_structure": "a calculated one from the Alexandria database"}, "ground_state": {"method": "r²SCAN+U", "program": "dft", "energy_above_hull_meV_per_atom": 14}, "notes_on_the_results": {"notes": ["By their coarse meshes of k-points, the list's energies can be several meV off.", "Spins are opposed in half of the Mo–Mo pairs at 5.54 Å and in all at 5.58 Å. The spins form alternating (1 1 −1) layers, 4.0 Å apart.", "This is the lowest state found from seven collinear starts. The list's distances and energies, per Mo, are from rougher runs with fewer k-points, on the structure relaxed from parallel spins. With the full k-points, and relaxed only where that promised a gain, this state lies 12.6 meV per Mo below parallel spins. Relaxing this order promised next to no gain, so its structure is the one to which the parallel start relaxed. The list leaves out the state without moments, which lies at +565.", "The electrons with a U may settle in several states, and this is the lowest that a search found in this cell."]}}